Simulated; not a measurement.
{"formula": "ZrRu6Al5", "space_group": "Immm", "property": "relaxed structure and formation energy", "method": {"name": "r²SCAN", "program": "dft", "known_error": "On alloys and other crystals with few anions or none in our tests, it missed measured formation enthalpies by 0.05 eV per atom and volumes by 1.5% on average. Its competing phases and elements may have used any of our builds. Put on one zero, their energies agreed within 0.13 meV per atom in nine of ten, but about one magnetic run in fifty ended in another state."}, "notes": ["A learned potential took the relaxation's first steps, and DFT finished it. No distortion of lower symmetry was looked for, except any that an order of spins or orbitals brings, so the crystal may be unstable against one.", "The hull is built from a list of measured and predicted phases of these elements, in the same method. Most of those were relaxed by a learned potential and then loosely by DFT, which in a few left the potential's cell as it was.", "In our tests the cohesive energies of 22 transition metals missed by 0.4 eV per atom on average, and a compound carries its elements' errors in proportion.", "The states at the Fermi level are averaged over about 0.1 eV.", "A label such as Ru1 counts that element's sites, in the structure's order.", "The formation energy is relative to ω-Zr (lower in r²SCAN than its usual form), hcp Ru and fcc Al.", "Our list of phases has no other structure of this formula, so none was compared."], "values": {"formation_energy_eV_per_atom": -0.72, "energy_above_hull_meV_per_atom": 4, "cohesive_energy_eV_per_atom": 5.84, "band_gap_eV": 0.0, "states_at_fermi_level_per_eV_per_atom": 0.79, "unenhanced_sommerfeld_coefficient_mJ_per_K2_per_mol_of_atoms": 1.86, "density_g_per_cm3": 8.25, "volume_Å3_per_atom": 13.97, "magnetic_order": "none", "dimensions_of_bonding": 3, "is_polar": false, "nearest_neighbours_Å": {"Ru–Al": 2.57, "Zr–Ru": 2.68}, "neighbours": {"Zr": "8 Ru (4 at 2.68 and 4 at 2.69 Å) and 6 Al (4 at 3.02 and 2 at 3.04 Å)", "Ru1": "6 Al (2 at 2.58, 2 at 2.60 and 2 at 2.66 Å), 2 Zr at 2.68 Å and 6 Ru (1 at 2.87, 4 at 3.07 and 1 at 3.20 Å)", "Ru2": "7 Al at 2.57 to 2.66 Å, 1 Zr at 2.69 Å and 6 Ru at 2.95 to 3.12 Å", "Al1": "8 Ru (4 at 2.58 and 4 at 2.65 Å), 2 Zr at 3.04 Å and 4 Al at 3.05 Å", "Al2": "8 Ru (2 at 2.58, 2 at 2.60 and 4 at 2.61 Å) and 6 Al (2 at 3.03, 2 at 3.04 and 2 at 3.05 Å)", "Al3": "8 Ru (2 at 2.57 and 6 at 2.66 Å), 2 Zr at 3.02 Å and 4 Al (2 at 3.03 and 2 at 3.04 Å)"}, "lowest_mixture_of_other_formulas": [{"formula": "ZrRu4Al3", "space_group": "P4/mmm", "share_of_atoms": 0.667, "formation_energy_eV_per_atom": -0.73, "structure_is_from": "Alexandria"}, {"formula": "RuAl", "space_group": "Pm-3m", "share_of_atoms": 0.333, "formation_energy_eV_per_atom": -0.712, "structure_is_from": "the Materials Project"}], "energy_above_that_mixture_meV_per_atom": 4}, "structure": {"cell": {"a": 4.296, "b": 6.075, "c": 12.846}, "sites": [["Zr", "2a", 0, 0, 0], ["Ru", "4h", 0, 0.2362, 0.5], ["Ru", "8l", 0, 0.2569, 0.171], ["Al", "2d", 0.5, 0, 0.5], ["Al", "4i", 0, 0, 0.3311], ["Al", "4j", 0.5, 0, 0.165]], "relaxed_in": "r²SCAN", "before_relaxation": {"source": "a calculated one from the Alexandria database", "space_group": "Immm", "cell": {"a": 4.329, "b": 6.124, "c": 12.94}, "sites": [["Zr", "2a", 0, 0, 0], ["Ru", "4h", 0, 0.235, 0.5], ["Ru", "8l", 0, 0.2587, 0.1714], ["Al", "2d", 0.5, 0, 0.5], ["Al", "4i", 0, 0, 0.3308], ["Al", "4j", 0.5, 0, 0.1636]]}}, "notes_on_the_results": {"notes": ["The relaxed crystal is itself among the listed phases, one from Alexandria.", "No lower state came from starting with parallel or opposed spins."]}, "run_times": {"relaxation_and_ground_state": ["The learned potential PET-MAD, first guess at the structure, which DFT may not use (12 atoms): 12 s on 4 vCPUs (Intel Xeon).", "r²SCAN single point, 9 runs (12 atoms): from 9 s (192 k-points, light settings) to 22 s (192 k-points, spin-polarised, light settings) on 4 vCPUs (AMD EPYC), summing to 2.6 min.", "r²SCAN single point, 2 runs (24 atoms, 96 k-points, spin-polarised, light settings): 14 to 18 s each on 16 vCPUs (AMD EPYC).", "r²SCAN relaxation (12 atoms, 240 k-points, 5 steps): 7 s on 16 vCPUs (AMD EPYC).", "r²SCAN single point with band energies (12 atoms, 243 k-points, bands at 220 k-points): 12 s on 16 vCPUs (AMD EPYC).", "Together these used 25 vCPU-minutes."]}}